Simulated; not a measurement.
{"formula": "ScRuIrSi2", "space_group": "I-4m2", "property": "orbital make-up of the electronic states", "method": {"name": "r²SCAN, with Löwdin's projections of the states", "program": "our DFT code", "known_error": "In our tests on 61 crystals, our DFT code and VASP agreed within 0.05 eV on a centre and 1 point on a share nine times in ten, but another choice of orbitals often changes a share by 10 to 60% of itself, and typically moves a centre by 0.1 eV, or by 0.3 for an early metal's d and 0.7 for a metal's p."}, "notes": ["Our DFT code projects the states on free atoms' orbitals, made orthogonal by Löwdin's method, and our own script averages over energy, so counts and shares are approximate.", "A shell's centre is the mean energy of the middle 80% of its filled states, over all its element's atoms, and its marks are the means around their 10% and 90% points. Its count includes its share of the bonds, so a formally empty shell has one too.", "Energies are from the Fermi level, and states are counted down to −12 eV, or −17 for Sc 3d and Si 3p. A shell may have gaps between its marks, so its centre is a mean and needn't be a level. Weight in a distant band can pull a mark far out, and the centre too.", "Densities of states are of both spins, and are converged to about 5%, except beside narrow peaks and in dips. Those at the Fermi level are averaged over about 0.1 eV, so beside a steep edge they take in its tail.", "The rest of the states lies in shells that aren't named, such as most elements' outer s, or in no orbital, as between the atoms. Most metals' empty p shells aren't projected on, so their neighbours' counts and shares take in part of that weight.", "The d shell of Sc is wide enough to take in part of the neighbours' states, so its weight in the filled states and at the Fermi level can be too high.", "These states are calculated without spin–orbit coupling, which would split Ir 5d."], "values": {"filled_shells": {"Sc 3d": {"electrons_per_atom": 1.7, "centre_eV": -2.25, "lower_mark_eV": -6.4, "upper_mark_eV": -0.3}, "Ru 4d": {"electrons_per_atom": 7.6, "centre_eV": -2.75, "lower_mark_eV": -5.8, "upper_mark_eV": -1.0}, "Ir 5d": {"electrons_per_atom": 8.1, "centre_eV": -3.66, "lower_mark_eV": -6.1, "upper_mark_eV": -1.4}, "Si 3p": {"electrons_per_atom": 2.9, "centre_eV": -4.26, "lower_mark_eV": -7.2, "upper_mark_eV": -1.5}}, "states_at_the_fermi_level_per_eV_per_atom": 0.31, "mean_states_per_eV_per_atom_in_ranges_from_the_fermi_level": {"−1.5 to 0 eV": 0.56, "−0.3 to 0 eV": 0.35, "0 to 0.3 eV": 0.3, "0 to 1.5 eV": 0.38}, "shares_at_the_fermi_level_percent": {"Sc 3d": 32, "Ru 4d": 22, "Si 3p": 16, "Ir 5d": 13, "the rest": 17}, "states_at_the_fermi_level_per_eV_per_atom_of_its_element": {"Sc 3d": 0.5, "Ru 4d": 0.34, "Ir 5d": 0.2, "Si 3p": 0.12}}, "structure": {"cell": {"a": 4.061, "c": 9.474}, "sites": [["Sc", "2a", 0, 0, 0], ["Ru", "2c", 0, 0.5, 0.25], ["Ir", "2d", 0, 0.5, 0.75], ["Si", "4e", 0, 0, 0.3755]], "relaxed_in": "r²SCAN", "starting_structure": "a calculated one from the Alexandria database"}, "ground_state": {"method": "r²SCAN", "program": "our DFT code", "energy_above_hull_meV_per_atom": 12, "magnetic_order": "none"}, "notes_on_the_results": {"notes": ["Within 1.5 eV of the Fermi level the density of states, per eV and atom and averaged over about 0.1 eV, is highest (0.97) at −1.35 eV. Within 1.5 eV of the Fermi level it is lowest (0.29) at +0.20 eV."]}, "run_times": {"this_property": ["Our DFT code, r²SCAN single point with density of states (5 atoms, 10×10×10 k-mesh, 18×18×18 k-mesh for the density of states): 48 s on 4 vCPUs (AMD EPYC)."]}}